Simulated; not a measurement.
{"formula": "Tl2Hg3Te4", "space_group": "C2/c", "property": "the band gap in the modified Becke–Johnson potential, a semilocal stand-in for a hybrid", "method": {"name": "the mBJ potential, starting from the crystal as relaxed in r²SCAN+rVV10", "program": "VASP 6.6.1", "run_in": "mBJ", "in_general": "Tran and Blaha's potential (2009) is made for gaps. It is self-consistent on the ground state's structure and magnetic order, without spin–orbit coupling. In our tests against measured gaps, it erred by 0.2 eV without bias for 29 common s–p semiconductors, where r²SCAN was 0.55 too low. mBJ averaged 0.7 too low for wide-gap insulators, 0.4 for empty d shells and 1.3 for copper(I). Open d shells can be far off. VASP gives the potential and its levels, and our own scripts find the band edges.", "caveats": ["The authors of mBJ fitted its two parameters to the measured band gaps of 23 solids, and this crystal may have been among them."]}, "values": {"band_gap_in_mBJ_in_eV": 1.14, "excess_of_the_least_direct_gap_over_the_band_gap_in_mBJ_in_eV": 0}, "structure": {"cell": {"a": 12.718, "b": 7.432, "c": 13.809, "beta": 117.38}, "sites": [["Tl", "8f", 0.1561, 0.0887, 0.0424], ["Hg", "4e", 0, 0.1399, 0.25], ["Hg", "8f", 0.0571, 0.3749, 0.6521], ["Te", "8f", 0.1064, 0.3658, 0.4368], ["Te", "8f", 0.1872, 0.0964, 0.7698]], "relaxed_in": "r²SCAN+rVV10", "starting_structure": "a measured one from the Crystallography Open Database"}, "notes_on_the_results": {"notes": ["Band gap in mBJ, by VASP, on the structure that r²SCAN+rVV10 gave: 1.14 eV, direct, at Γ.", "The potential's strength c, which follows from the cell's mean of |∇ρ|/ρ, is 1.23. Becke and Johnson's own potential has c = 1.", "Band gap in r²SCAN+rVV10 itself, by our DFT code in the ground state: 0.96 eV, direct, at Γ."]}, "run_times": {"this_calculation": ["VASP, mBJ ground state and band-edge search (18 atoms, 48 k-points): 22 min on 16 vCPUs (AMD EPYC)."]}}